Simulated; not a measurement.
{"formula": "K2SrPuF8", "space_group": "I-4m2", "property": "refractive index and optical absorption", "method": {"name": "r²SCAN by independent particles, moved to HSE06's gap, without excitons, local fields, phonons or spin–orbit coupling", "program": "dft", "known_error": "In our test on PbTe, whose gap spin–orbit coupling nearly closes, this method falsely made it a solar cell of 28% efficiency."}, "notes": ["Spin–orbit coupling, which is left out, splits a partly filled f shell, and may change the gap and this spectrum markedly.", "The onsets share the error of HSE06's gap. We have no test on such magnets, and in our tests on four magnetic dioxides of actinides HSE06 missed the measured gap by 0.3 eV on average.", "Coordinates of k are in the reciprocal axes of the conventional cell.", "The remaining notes are on the crystal's structure and ground state.", "A partly filled 5f shell has several states in r²SCAN, and a calculation can end in one that is up to 0.1 eV per atom above the lowest, with another gap and another ranking of the magnetic orders.", "r²SCAN puts the filled 5f levels of plutonium too high and the empty ones too low, so the real gap may be much wider than r²SCAN's, as it was by 1.5 to 2 eV in our tests of three dioxides.", "With spin–orbit coupling a gap in r²SCAN is usually too narrow, so it needn't be nearer the real one than the gap without.", "r²SCAN can choose the wrong magnetic order, or give one to a crystal that really has none."], "caution": "Some of these results are doubtful; see the notes after them.", "values": {"refractive_index_at_long_wavelengths": 1.49, "electronic_permittivity": 2.21, "refractive_index_at_589_nm": 1.5, "refractive_index_at_589_nm_by_polarisation": {"across c": 1.49, "along c": 1.5}, "birefringence_at_long_wavelengths": 0.006, "birefringence_at_589_nm": 0.007, "abbe_number": 74, "onset_of_direct_absorption_at_1_per_μm_eV": 6.05, "onset_above_band_gap_eV": 2.13, "onset_of_direct_absorption_at_10_per_μm_eV": 6.14, "direct_absorption_at_589_nm_per_μm": 0, "efficiency_of_an_ideal_solar_cell_0.5_μm_thick_by_direct_absorption_percent": 0.0}, "structure": {"cell": {"a": 5.878, "c": 11.359}, "sites": [["K", "2a", 0, 0, 0], ["K", "2c", 0, 0.5, 0.25], ["Sr", "2b", 0, 0, 0.5], ["Pu", "2d", 0, 0.5, 0.75], ["F", "16j", 0.214, 0.2708, 0.6323]], "relaxed_in": "r²SCAN", "starting_structure": "a calculated one from the Alexandria database"}, "ground_state": {"method": "r²SCAN", "program": "dft", "energy_above_hull_meV_per_atom": 9, "magnetic_order": "ferromagnetic", "kind_of_order_is_decided_in_this_method": false}, "notes_on_the_results": {"notes": ["Spin–orbit coupling takes much of r²SCAN's gap, so this spectrum, which lacks it, may be far from the real one.", "Every transition is moved up by 2.29 eV, which makes the least direct gap 3.95 eV, as in HSE06. The band gap in HSE06 is 3.92 eV, and without phonons nothing is absorbed between the two.", "The transition across r²SCAN's least direct gap, at a point near k = (0.35, 0, 0), is forbidden or nearly so: its Kane energy 2|p|²/m is under 0.01 eV. No transition at that point up to 3.0 eV higher has a mean Kane energy of 1 eV.", "Direct absorption that is under 1 per μm, but can still matter in a thick piece, begins at the least direct gap of 3.95 eV.", "The polarisations' onsets lie close together: their spread, from where one reaches 1 per μm to where all do, is 0.01 eV.", "Up to 11 eV, the mean ε₂, smoothed by 0.1 eV, has 6 peaks, of which the lowest in energy and the most prominent are 0.52 at 6.4 eV, 0.47 at 7.5 eV, 1.3 at 8.7 eV and 1.1 at 9.9 eV.", "The shift exceeds the gap that it corrects, so the strength of the absorption near the edge is uncertain. Where that absorption is strong, the index is uncertain too, even at long wavelengths. In a magnet one shift for all transitions is crude, and those within an ion's own shell, which colour many such crystals, are missing. With Pu, spin–orbit coupling could lower the edge by anything from almost nothing to about 1.2 eV, and no value from this spectrum is corrected for that. If p, d or f levels of Pu form a band edge, spin–orbit coupling mixes them, which can brighten a weak or forbidden transition, though not one that parity forbids. r²SCAN misplaces the f levels of Pu, so the transitions from or to them are unreliable.", "The remaining notes are on the crystal's structure and ground state.", "The ground state's moments on plutonium are the spins alone, without the orbital moments that spin–orbit coupling brings. The real moments on plutonium, and their order, may be quite different, or they may vanish.", "The magnetic order is undecided, since the lowest states are too close to rank with confidence."]}, "run_times": {"this_property": ["HSE06 single point with band energies, 2 runs (12 atoms, 32 k-points, bands at 3 k-points, spin-polarised): 60 to 77 s each on 16 vCPUs (Intel Xeon).", "PBEsol+U single point, 2 runs (12 atoms, 16 k-points, spin-polarised): 8 s each on 4 vCPUs (Intel Xeon).", "PBEsol+U search for the lowest filling of the orbitals (12 atoms, 16 k-points, spin-polarised, light settings): 22 s on 4 vCPUs (Intel Xeon).", "r²SCAN single point with independent-particle optics, 2 runs (12 atoms, 256 k-points, spin-polarised): 95 s (1 k-point for the optics, 36 empty bands) and 7.9 min (58 empty bands, k·p interpolation between the k-points) on 4 vCPUs (Intel Xeon).", "Together these used 77 vCPU-minutes."]}}